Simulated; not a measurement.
{"property": "core-level binding energies and their shifts (XPS)", "surface": "bare CoSi₂(111), ending in a Si–Co–Si trilayer", "species": "WOCl4 (tetrachlorooxotungsten), after a reaction on the surface. It is split into Cl2OW (bonded to the surface's Co and Si), Cl (bonded to the surface's Si) and Cl (bonded to the surface's Co and Si). Within the adsorbate 2 W–Cl bonds opened. Within the slab 2 Si–Si and 2 Co–Si bonds opened.", "structure_from": "r²SCAN+rVV10 in our DFT code relaxed it, after a search with a learned potential. That search was for the whole adsorbate and met this product on the way, so other products may lie lower, and the barrier to it wasn't calculated. In that functional it lies at -3.91 eV from the clean slab and the free adsorbate.", "series": ["Core levels of the products of the adsorption of compounds of W on bare CoSi₂(111), ending in a Si–Co–Si trilayer, changing the ligands", "Core levels of the products of the adsorption of WOCl4 on bare silicides and aluminides, changing the compound"], "slab": "The slab was cut from the bulk crystal, with 3 Si–Co–Si trilayers. The lowest is held at the bulk's places. Here its cell has 54 Si, 27 Co, W, O and 4 Cl in all, on 1.10 nm², which makes 0.91 of the added species per nm².", "definition": "A binding energy is the energy that takes one electron out of that atom's core shell, with the other electrons relaxed and the nuclei held, as in the main line of an X-ray photoelectron spectrum (XPS). It counts from the Fermi level. For a shift from a gas, the clean face's work function is added. A shift is this line less the other, so that a positive one is a higher binding energy. Its initial-state part is the change in the depth of the shell's Kohn–Sham level without a hole, and its final-state part is the rest, which is negative where the hole is better screened. Satellites, multiplets and vibrations are left out.", "method": "Plane-wave PAW DFT in VASP 6.6.1, in r²SCAN, RPBE and PBEsol, all on that one structure, with a cutoff of 450 eV, real-space projectors, Gaussian smearing of 0.15 eV, a shifted 3×3 mesh, and the Coulomb kernel cut off across the vacuum. The PAW files are Si_GW, Co, W_sv_GW, O and Cl_GW. Each energy is the difference of two self-consistent total energies, with and without the hole (ΔSCF). The hole is spherical and has no spin, and the rest of the core is frozen. The runs have no spin. The electron goes to the Fermi level. Our own classical correction, for a charge and its mirror image with the calculated dipole, takes out the repulsion of the hole's periodic images. Charges are Bader's, from critic2, and count the hole's own. They're only a rough guide to a shift, since a hole makes its atom's basin swell, and the border between two atoms of one element moves easily. So a species' gain of Bader electrons overstates what the hole draws from the slab, most of all where its atom is bonded to the surface. A bond here is a distance within about 0.4 Å of the sum of two covalent radii.", "scale": "The calculation gives only differences, so each functional is made to match one measured line of each element, which no shift depends on: W 4f7/2 at 31.4 eV from the Fermi level in tungsten (as given by the X-Ray Data Booklet); Cl 2p3/2 at 207.39 eV in HCl gas (as given by Beach, 1985); O 1s at 539.9 eV in H2O gas (as given by Ozaki et al., 2016); Si 2p3/2 at 107.1 eV in SiH4 gas (our estimate from the 107.3 eV that Ozaki et al., 2016 give for Si 2p, which we take for the doublet's centre); Co 2p3/2 at 778.06 eV from the Fermi level in CoTe₂ (as given by Shelke et al., 2025).", "known_errors": "Our lab check was on faces of metals, clean and with atoms or small molecules. r²SCAN missed 19 measured shifts of the substrate's own top atoms by 0.07 eV on average, or 20% of their mean size (RPBE by 0.06 eV and PBEsol by 0.06 eV), and by 0.1 at most, and had the right sign in 15 of the 15 of 0.2 eV or more. It missed 34 binding energies by 0.20 eV on average, or 0.05% (RPBE by 0.26 eV and PBEsol by 0.27 eV), and by 0.7 at most. In a change of those from one species or surface to another it missed by 0.29 eV, or 23% of the changes' mean size. That met our own marks. It had no case like this one, with such a species on this sort of substrate, so these values' errors may be larger. A transition metal's own line in a compound is less sure: r²SCAN missed 6 measured shifts of Ti, Cr, Fe and Co between gases by 0.45 eV on average, or 18% (HSE06 by 0.30 eV). The scale of W and Co is set in a metallic crystal, and carries over to other materials less well. On such scales r²SCAN's binding energies of gases were off from measurements by -0.1 to +0.1 eV for Sn, -1.2 to -0.3 eV for Ti, -1.1 to -0.3 eV for Cr, +0.3 to +0.4 eV for Fe and +0.2 to +0.9 eV for Co (at most 0.3%), and no other element was tested. A distance between such a line and another element's has that error too, and shifts between like compounds should be surer. On the molecules by which we chose the PAW files, r²SCAN's shifts differed on average from those of all-electron PySCF, whose whole core relaxes, by 0.07 eV for W (1%; 4 molecules; 0.03 eV in the final-state part alone), 0.09 eV for Cl (3%; 7 molecules; 0.03 eV in the final-state part alone), 0.03 eV for O (2%; 8 molecules; 0.05 eV in the final-state part alone), 0.18 eV for Si (7%; 6 molecules; 0.11 eV in the final-state part alone) and 0.04 eV for Co (5%; 2 molecules; 0.17 eV in the final-state part alone). In tests on Al, Cu or Ru, a line moved by 0.02 eV on average and 0.07 at most with the holes twice as far apart, at the same coverage (6 holes, in PBEsol); by 0.01 eV on average and 0.02 at most with a finer k-mesh (6 holes, in PBEsol); by 0.04 eV on average and 0.14 at most with a cutoff of 600 eV and exact projectors (6 holes, in r²SCAN). At the top of a tall species the holes' distance moved one by 0.11 eV. No thicker slab of a metal was tested. No shift of a surface species from a free molecule was checked against measurements, and such a one also has the error of the face's vacuum level. The lines are for this coverage, and include the field of the species in the other cells. In three PBEsol tests outside metals, a quarter of the coverage moved a line by 0.14 to 0.37 eV, or 14 to 27% of the species' change to the vacuum level. A line also depends on its structure: bonds 0.02 Å shorter moved one molecule's Hf 4f by 0.22 eV.", "not_calculated": "The lines of 4 further sorts of atom in or beside the species.", "substrate": {"about": "Its own lines are of a hole in a supercell of 81 atoms of the bulk crystal, at the slab's calculated lattice. The scales' crystals have lattices of their own, so even a pure metal's line can differ a little from the one that sets its scale.", "binding_energy_eV": {"Co 2p3/2": {"r²SCAN": 778.54, "RPBE": 778.61, "PBEsol": 778.59}, "Si 2p3/2": {"r²SCAN": 99.39, "RPBE": 99.5, "PBEsol": 99.58}}, "clean_face's_work_function_eV": {"r²SCAN": 5.29, "RPBE": 5.06, "PBEsol": 5.2}, "work_function_with_the_species_in_r²SCAN_eV": 5.41}, "lines": [{"line": "W 4f7/2", "atom": "W1", "which_is": "W in Cl2OW, bonded to O and 2 Cl, and to 3 Si and 3 Co of the surface", "atoms_like_it_with_itself": 1, "bond_lengths_ang": {"O": [2.01], "Cl": [2.3, 2.62], "surface Si": [2.44, 2.48, 2.49], "surface Co": [2.58, 2.59, 2.65]}, "height_over_the_clean_face's_outermost_heavy_atom_ang": 0.9, "binding_energy_eV": {"r²SCAN": 31.94, "RPBE": 31.88, "PBEsol": 31.87}, "shifts": [{"from": "free WOCl4's W bonded to O and 4 Cl", "eV": {"r²SCAN": -5.66, "RPBE": -5.48, "PBEsol": -5.35}, "initial-state_part_in_r²SCAN_eV": -2.34, "final-state_part_in_r²SCAN_eV": -3.32}], "in_r²SCAN": {"bader_charge_without_and_with_the_hole_e": [1.22, 0.64], "species'_gain_of_bader_electrons_with_the_hole": 1.47, "correction_for_the_hole's_images_already_included_eV": 0.0}}, {"line": "Cl 2p3/2", "atom": "Cl2", "which_is": "Cl, bonded to Si and Co of the surface", "atoms_like_it_with_itself": 1, "bond_lengths_ang": {"surface Si": [2.2], "surface Co": [2.36]}, "height_over_the_clean_face's_outermost_heavy_atom_ang": 1.7, "binding_energy_eV": {"r²SCAN": 198.69, "RPBE": 198.73, "PBEsol": 198.78}, "shifts": [{"from": "free WOCl4's Cl bonded to W", "eV": {"r²SCAN": -2.02, "RPBE": -2.11, "PBEsol": -2.03}, "initial-state_part_in_r²SCAN_eV": 0.48, "final-state_part_in_r²SCAN_eV": -2.5}], "in_r²SCAN": {"bader_charge_without_and_with_the_hole_e": [-0.64, -0.07], "species'_gain_of_bader_electrons_with_the_hole": 0.49, "correction_for_the_hole's_images_already_included_eV": -0.01}}, {"line": "O 1s", "atom": "O3", "which_is": "O in Cl2OW, bonded to W, and to Si and Co of the surface", "atoms_like_it_with_itself": 1, "bond_lengths_ang": {"W": [2.01], "surface Si": [1.67], "surface Co": [1.98]}, "height_over_the_clean_face's_outermost_heavy_atom_ang": 1.2, "binding_energy_eV": {"r²SCAN": 530.78, "RPBE": 530.8, "PBEsol": 531.01}, "shifts": [{"from": "free WOCl4's O bonded to W", "eV": {"r²SCAN": -2.78, "RPBE": -2.81, "PBEsol": -2.66}, "initial-state_part_in_r²SCAN_eV": -0.81, "final-state_part_in_r²SCAN_eV": -1.97}], "in_r²SCAN": {"bader_charge_without_and_with_the_hole_e": [-1.35, -0.87], "species'_gain_of_bader_electrons_with_the_hole": 0.72, "correction_for_the_hole's_images_already_included_eV": 0.0}}, {"line": "Cl 2p3/2", "atom": "Cl4", "which_is": "Cl in Cl2OW, bonded to W, and to Si and Co of the surface", "atoms_like_it_with_itself": 1, "bond_lengths_ang": {"W": [2.62], "surface Si": [2.39], "surface Co": [2.4]}, "height_over_the_clean_face's_outermost_heavy_atom_ang": 1.8, "binding_energy_eV": {"r²SCAN": 199.1, "RPBE": 199.16, "PBEsol": 199.21}, "shifts": [{"from": "free WOCl4's Cl bonded to W", "eV": {"r²SCAN": -1.61, "RPBE": -1.69, "PBEsol": -1.6}, "initial-state_part_in_r²SCAN_eV": 0.94, "final-state_part_in_r²SCAN_eV": -2.55}], "in_r²SCAN": {"bader_charge_without_and_with_the_hole_e": [-0.61, -0.08], "species'_gain_of_bader_electrons_with_the_hole": 0.66, "correction_for_the_hole's_images_already_included_eV": -0.01}}, {"line": "Cl 2p3/2", "atom": "Cl5", "which_is": "Cl, bonded to Si of the surface", "atoms_like_it_with_itself": 1, "bond_lengths_ang": {"surface Si": [2.05]}, "height_over_the_clean_face's_outermost_heavy_atom_ang": 3.1, "binding_energy_eV": {"r²SCAN": 199.03, "RPBE": 199.07, "PBEsol": 199.07}, "shifts": [{"from": "free WOCl4's Cl bonded to W", "eV": {"r²SCAN": -1.69, "RPBE": -1.77, "PBEsol": -1.74}, "initial-state_part_in_r²SCAN_eV": -0.17, "final-state_part_in_r²SCAN_eV": -1.52}], "in_r²SCAN": {"bader_charge_without_and_with_the_hole_e": [-0.74, -0.04], "species'_gain_of_bader_electrons_with_the_hole": 0.49, "correction_for_the_hole's_images_already_included_eV": -0.07}}, {"line": "Cl 2p3/2", "atom": "Cl6", "which_is": "Cl in Cl2OW, bonded to W", "atoms_like_it_with_itself": 1, "bond_lengths_ang": {"W": [2.3]}, "height_over_the_clean_face's_outermost_heavy_atom_ang": 3.1, "binding_energy_eV": {"r²SCAN": 197.87, "RPBE": 197.98, "PBEsol": 198.02}, "shifts": [{"from": "free WOCl4's Cl bonded to W", "eV": {"r²SCAN": -2.85, "RPBE": -2.86, "PBEsol": -2.8}, "initial-state_part_in_r²SCAN_eV": -0.56, "final-state_part_in_r²SCAN_eV": -2.29}], "in_r²SCAN": {"bader_charge_without_and_with_the_hole_e": [-0.52, 0.03], "species'_gain_of_bader_electrons_with_the_hole": 0.81, "correction_for_the_hole's_images_already_included_eV": -0.05}}, {"line": "Si 2p3/2", "atom": "Si7", "which_is": "surface Si bonded to Co, and to O and 2 Cl of the species", "atoms_like_it_with_itself": 1, "bond_lengths_ang": {"Co": [2.16], "species O": [1.67], "species Cl": [2.05, 2.39]}, "height_over_the_clean_face's_outermost_heavy_atom_ang": 1.2, "binding_energy_eV": {"r²SCAN": 101.0, "RPBE": 100.97, "PBEsol": 101.02}, "shifts": [{"from": "the substrate's own line", "eV": {"r²SCAN": 1.61, "RPBE": 1.48, "PBEsol": 1.44}, "initial-state_part_in_r²SCAN_eV": 1.13, "final-state_part_in_r²SCAN_eV": 0.48}], "in_r²SCAN": {"bader_charge_without_and_with_the_hole_e": [2.0, 1.46], "correction_for_the_hole's_images_already_included_eV": -0.01}}, {"line": "Co 2p3/2", "atom": "Co8", "which_is": "surface Co bonded to 6 Si, and to Cl and W of the species", "atoms_like_it_with_itself": 1, "bond_lengths_ang": {"Si": [2.31, 2.32, 2.33, 2.34, 2.43, 2.44], "species Cl": [2.4], "species W": [2.59]}, "height_over_the_clean_face's_outermost_heavy_atom_ang": -0.5, "binding_energy_eV": {"r²SCAN": 778.23, "RPBE": 778.28, "PBEsol": 778.3}, "shifts": [{"from": "the substrate's own line", "eV": {"r²SCAN": -0.31, "RPBE": -0.32, "PBEsol": -0.29}, "initial-state_part_in_r²SCAN_eV": -0.01, "final-state_part_in_r²SCAN_eV": -0.3}], "in_r²SCAN": {"bader_charge_without_and_with_the_hole_e": [-0.59, -0.39], "correction_for_the_hole's_images_already_included_eV": 0.0}}, {"line": "Co 2p3/2", "atom": "Co9", "which_is": "surface Co bonded to 6 Si, and to O and W of the species", "atoms_like_it_with_itself": 1, "bond_lengths_ang": {"Si": [2.32, 2.32, 2.35, 2.36, 2.39, 2.4], "species O": [1.98], "species W": [2.58]}, "height_over_the_clean_face's_outermost_heavy_atom_ang": -0.5, "binding_energy_eV": {"r²SCAN": 778.34, "RPBE": 778.38, "PBEsol": 778.4}, "shifts": [{"from": "the substrate's own line", "eV": {"r²SCAN": -0.2, "RPBE": -0.22, "PBEsol": -0.2}, "initial-state_part_in_r²SCAN_eV": 0.11, "final-state_part_in_r²SCAN_eV": -0.31}], "in_r²SCAN": {"bader_charge_without_and_with_the_hole_e": [-0.47, -0.31], "correction_for_the_hole's_images_already_included_eV": 0.0}}, {"line": "Si 2p3/2", "atom": "Si10", "which_is": "surface Si bonded to 3 Co and 2 Si, and to Cl and W of the species", "atoms_like_it_with_itself": 1, "bond_lengths_ang": {"Co": [2.23, 2.26, 2.36], "Si": [2.57, 2.61], "species Cl": [2.2], "species W": [2.44]}, "height_over_the_clean_face's_outermost_heavy_atom_ang": 0.1, "binding_energy_eV": {"r²SCAN": 99.61, "RPBE": 99.67, "PBEsol": 99.75}, "shifts": [{"from": "the substrate's own line", "eV": {"r²SCAN": 0.22, "RPBE": 0.17, "PBEsol": 0.18}, "initial-state_part_in_r²SCAN_eV": 0.16, "final-state_part_in_r²SCAN_eV": 0.06}], "in_r²SCAN": {"bader_charge_without_and_with_the_hole_e": [0.74, -0.13], "correction_for_the_hole's_images_already_included_eV": 0.0}}], "agreement_of_the_functionals": {"shifts_whose_sign_they_agree_on": 10, "shifts_whose_sign_they_disagree_on": 0, "their_mean_span": "0.10 eV, or 5% of the shifts' mean size"}, "clean_face's_top_atoms'_binding_energies_in_r²SCAN_eV": ["Si bonded to 3 Co and 3 Si, 0.0 Å deep: 98.54", "Co bonded to 7 Si, 0.7 Å deep: 778.24", "Si bonded to 4 Co and 3 Si, 1.4 Å deep: 99.23", "Si bonded to 4 Co, 2.9 Å deep: 99.33"], "structure": {"about": "In Å, with z along the outward normal. The atoms with lines are numbered, and the rest of the species and the slab's nearest atoms follow.", "cell_ang": [[11.259, 0.0, 0.0], [-5.629, 9.75, 0.0], [0.0, 0.0, 21.0]], "atoms": ["W1 0.00 0.00 0.00", "Cl2 3.33 1.82 0.79", "O3 -0.99 1.73 0.22", "Cl4 -2.41 -0.57 0.85", "Cl5 -3.11 2.40 2.18", "Cl6 0.74 -0.27 2.16", "Si7 -2.66 1.74 0.29", "Co8 -1.87 -1.07 -1.44", "Co9 0.02 2.14 -1.44", "Si10 2.03 1.07 -0.83", "Co -3.69 2.15 -1.55", "Co 3.85 2.19 -1.48", "Co 1.87 -1.07 -1.55", "Si -3.68 -0.02 -2.42", "Si 1.88 3.19 -2.35", "Si 0.02 4.41 -0.99", "Si -3.84 -2.25 -1.05", "Si -1.83 -3.19 -2.38", "Si -0.06 -0.01 -2.48", "Si -1.82 3.23 -2.41", "Si 0.04 2.17 -3.83", "Si -1.86 -1.10 -3.87", "Si 0.12 -2.35 -0.81", "Si 3.76 -0.02 -2.40", "Si -3.70 4.34 -1.00", "Si -5.51 1.02 -1.05", "Si 3.82 4.42 -1.04"]}, "run_times": ["the ground state of a slab in VASP, in PBEsol and then RPBE and then r²SCAN (87 atoms): 2,224 s on 16 vCPUs (Intel Xeon).", "a core hole of a slab in VASP, in PBEsol and then RPBE and then r²SCAN, 10 runs (87 atoms): 1,343 to 3,369 s each on 16 vCPUs (AMD EPYC, Intel Xeon)."]}